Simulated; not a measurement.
{"formula": "ScTiZn6", "space_group": "P-6m2", "property": "plasma frequency and Fermi velocity", "method": {"name": "r²SCAN", "program": "The DFT code and BoltzTraP2 26.3.1", "known_error": "In our tests on 28 metals, its plasma frequencies missed the measured ones by 13% in the median and were mostly too high, most of all in the magnets Fe and FeSn, at 1.7 and 2.6 times the measured."}, "notes": ["BoltzTraP2 interpolated the bands from 152 irreducible k-points. The sums over the Fermi surface are at 300 K, without spin–orbit coupling. The plasma frequency is Drude's, unscreened. All electrons are taken to have one mean free path λ, which isn't calculated. Correlations that make electrons heavier are left out."], "structure": {"cell": {"a": 5.704, "c": 4.309}, "sites": [["Sc", "1a", 0, 0, 0], ["Ti", "1d", "1/3", "2/3", 0.5], ["Zn", "3j", 0.5023, 0.4977, 0], ["Zn", "3k", 0.8254, 0.1746, 0.5]], "relaxed_in": "r²SCAN", "starting_structure": "a calculated one from the Alexandria database"}, "values": {"plasma_frequency_eV": 3.8, "rms_fermi_velocity_1e5_m_per_s": 4.78, "resistivity_times_mean_free_path_1e-16_ohm_m2": 17.9, "lowest_plasma_frequency_eV": 3.69, "highest_plasma_frequency_eV": 3.85, "resistivity_times_mean_free_path_along_best_axis_1e-16_ohm_m2": 16.0, "resistivity_times_mean_free_path_along_worst_axis_1e-16_ohm_m2": 19.1}, "ground_state": {"method": "r²SCAN", "program": "dft", "energy_above_hull_meV_per_atom": 39, "magnetic_order": "none"}, "notes_on_the_results": {"notes": ["The plasma frequency is 3.85 eV in the ab plane and 3.69 along c, with a root mean square of 3.80. On their own k-mesh, these sums have 0.37 states per eV and atom at the Fermi level.", "The resistivity times λ is 19.1 × 10⁻¹⁶ Ω m² in the ab plane and 16.0 along c, with a harmonic mean of 17.9."]}, "run_times": {"this_property": ["r²SCAN single point with band energies, 2 runs (8 atoms, 441 k-points): 13 s (bands at 60 k-points) and 16 s (bands at 152 k-points) on 4 vCPUs (AMD EPYC).", "r²SCAN single point with band energies (8 atoms, 441 k-points, bands at 320 k-points): 13 s on 16 vCPUs (AMD EPYC).", "BoltzTraP2, band interpolation and Boltzmann transport, 2 runs (8 atoms, 5 bands): 6 s (60 irreducible k-points) and 6 s (152 irreducible k-points) on 4 vCPUs (AMD EPYC).", "Together these used 6.2 vCPU-minutes."]}}